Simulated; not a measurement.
{"formula": "La3NiIr", "space_group": "C2/m", "property": "orbital make-up of the electronic states", "method": {"name": "r²SCAN, with Löwdin's projections of the states", "program": "our DFT code", "known_error": "In our tests on 61 crystals, our DFT code and VASP agreed within 0.05 eV on a centre and 1 point on a share nine times in ten, but another choice of orbitals often changes a share by 10 to 60% of itself, and typically moves a centre by 0.1 eV, or by 0.3 for an early metal's d and 0.7 for a metal's p."}, "notes": ["Our DFT code projects the states on free atoms' orbitals, made orthogonal by Löwdin's method, and our own script averages over energy, so counts and shares are approximate.", "A shell's centre is the mean energy of the middle 80% of its filled states, over all its element's atoms, and its marks are the means around their 10% and 90% points. Its count includes its share of the bonds, so a formally empty shell has one too.", "Energies are from the Fermi level, and states are counted down to −12 eV, or −17 for La 5d. A shell may have gaps between its marks, so its centre is a mean and needn't be a level. Weight in a distant band can pull a mark far out, and the centre too.", "Densities of states are of both spins, and are converged to about 5%, except beside narrow peaks and in dips. Those at the Fermi level are averaged over about 0.1 eV, so beside a steep edge they take in its tail.", "The rest of the states lies in shells that aren't named, such as most elements' outer s, or in no orbital, as between the atoms. Most metals' empty p shells aren't projected on, so their neighbours' counts and shares take in part of that weight.", "The d shell of La is wide enough to take in part of the neighbours' states, so its weight in the filled states and at the Fermi level can be too high.", "The f shell of La is empty in the free atom, so its count is mixed in from other states, and its weight in the filled states and at the Fermi level depends much on the projection.", "These states are calculated without spin–orbit coupling, which would split Ir 5d."], "structure": {"cell": {"a": 14.397, "b": 4.308, "c": 9.794, "beta": 105.37}, "sites": [["La", "4i", 0.0428, 0, 0.3007], ["La", "4i", 0.3171, 0, 0.3757], ["La", "4i", 0.358, 0, 0.9995], ["Ni", "4i", 0.3219, 0, 0.6885], ["Ir", "4i", 0.1635, 0, 0.8103]], "relaxed_in": "r²SCAN", "starting_structure": "a calculated one from the Alexandria database"}, "values": {"filled_shells": {"La 5d": {"electrons_per_atom": 2.1, "centre_eV": -2.01, "lower_mark_eV": -3.6, "upper_mark_eV": -0.3}, "La 4f": {"electrons_per_atom": 0.2, "centre_eV": -2.0, "lower_mark_eV": -3.2, "upper_mark_eV": -0.3}, "Ni 3d": {"electrons_per_atom": 8.9, "centre_eV": -1.94, "lower_mark_eV": -2.6, "upper_mark_eV": -1.5}, "Ir 5d": {"electrons_per_atom": 8.0, "centre_eV": -2.83, "lower_mark_eV": -3.5, "upper_mark_eV": -1.8}}, "states_at_the_fermi_level_per_eV_per_atom": 0.73, "mean_states_per_eV_per_atom_in_ranges_from_the_fermi_level": {"−1.5 to 0 eV": 0.64, "−0.3 to 0 eV": 0.63, "0 to 0.3 eV": 0.87, "0 to 1.5 eV": 1.28}, "shares_at_the_fermi_level_percent": {"La 5d": 63, "La 4f": 6, "Ni 3d": 6, "Ir 5d": 4, "the rest": 21}, "states_at_the_fermi_level_per_eV_per_atom_of_its_element": {"La 5d": 0.77, "La 4f": 0.076, "Ni 3d": 0.2, "Ir 5d": 0.14}}, "ground_state": {"method": "r²SCAN", "program": "our DFT code", "energy_above_hull_meV_per_atom": 49, "magnetic_order": "none"}, "notes_on_the_results": {"notes": ["Within 1.5 eV of the Fermi level the density of states, per eV and atom and averaged over about 0.1 eV, is highest (1.64) at +1.05 eV. Within 1.5 eV of the Fermi level it is lowest (0.44) at −0.80 eV."]}, "run_times": {"this_property": ["Our DFT code, r²SCAN single point with density of states (10 atoms, 324 k-points, 1,792-point k-mesh for the density of states): 1.7 min on 16 vCPUs (AMD EPYC)."]}}